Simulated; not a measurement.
{"formula": "RhPS", "space_group": "Pca2_1", "property": "Bader charges", "method": {"name": "r²SCAN, with Bader's analysis of the density", "program": "our DFT code", "known_error": "In our tests on over 100 crystals, our DFT code's and VASP's mean charges of an element differed by 0.01 e in the median, and by about 0.3 e at most, in perchlorates, where our DFT code's match a calculation with all the electrons."}, "notes": ["A Bader charge is not an oxidation state: in a salt it's usually smaller, and in an alloy it also counts how the atoms share the space.", "Our own script averages the atoms' charges, and gives any maximum of the density on a bond between two like atoms of a non-metal or metalloid to those atoms.", "The remaining notes are on the crystal's structure and ground state.", "The gap in r²SCAN is typically 20 to 30% too narrow, by our tests."], "values": {"mean_charges_e": {"Rh": 0.25, "P": 0.33, "S": -0.58}, "mean_basin_volumes_Å3": {"Rh": 14.6, "P": 14.0, "S": 16.9}}, "structure": {"cell": {"a": 5.661, "b": 5.698, "c": 5.641}, "sites": [["Rh", "4a", 0.0091, 0.2408, 0], ["P", "4a", 0.1094, 0.1342, 0.387], ["S", "4a", 0.1096, 0.6431, 0.1043]], "relaxed_in": "r²SCAN", "starting_structure": "a calculated one from the Open Quantum Materials Database"}, "ground_state": {"method": "r²SCAN", "program": "our DFT code", "energy_above_hull_meV_per_atom": 0, "magnetic_order": "none"}, "run_times": {"this_property": ["Our DFT code, r²SCAN single point with Bader charges (12 atoms, 200 k-points): 21 s on 4 vCPUs (AMD EPYC)."]}}